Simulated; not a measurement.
{"formula": "Yb", "space_group": "Im-3m", "property": "plasma frequency and Fermi velocity", "method": {"name": "r²SCAN", "program": "The DFT code and BoltzTraP2 26.3.1", "known_error": "In our tests on 28 metals, its plasma frequencies missed the measured ones by 13% in the median and were mostly too high, most of all in the magnets Fe and FeSn, at 1.7 and 2.6 times the measured."}, "notes": ["BoltzTraP2 interpolated the bands from 511 irreducible k-points. The sums over the Fermi surface are at 300 K, without spin–orbit coupling. The plasma frequency is Drude's, unscreened. All electrons are taken to have one mean free path λ, which isn't calculated. Correlations that make electrons heavier are left out.", "The remaining notes are on the crystal's structure and ground state.", "r²SCAN binds trivalent Yb too weakly, by about 0.6 eV for each Yb atom beyond its usual error, and divalent YbCl₂ by 0.4, in our tests against measurement. It also puts Yb's filled 4f levels too high, which narrows the gap of a compound of divalent Yb or closes it."], "caution": "The crystal's structure or ground state is in some doubt; see the notes after the results.", "structure": {"cell": {"a": 4.071}, "sites": [["Yb", "2a", 0, 0, 0]], "relaxed_in": "r²SCAN", "starting_structure": "a calculated one from the Materials Project"}, "values": {"plasma_frequency_eV": 2.97, "rms_fermi_velocity_1e5_m_per_s": 3.59, "resistivity_times_mean_free_path_1e-16_ohm_m2": 21.7}, "ground_state": {"method": "r²SCAN", "program": "dft", "energy_above_hull_meV_per_atom": 0, "magnetic_order": "none"}, "notes_on_the_results": {"notes": ["On their own k-mesh, these sums have 0.88 states per eV and atom at the Fermi level.", "The remaining notes are on the crystal's structure and ground state.", "Spin–orbit coupling takes the ground state's density of states at the Fermi level from 0.96 to 5.89 per eV per atom. So large a change may come from a sharp peak, and is then unreliable."]}, "run_times": {"this_property": ["r²SCAN single point with band energies, 5 runs (1 atom, 11×11×11 k-mesh): from 5 s (bands at 84 k-points) to 7 s (bands at 320 k-points) on 4 vCPUs (AMD EPYC), summing to 29 s.", "BoltzTraP2, band interpolation and Boltzmann transport, 3 runs (1 atom, 10 bands): from 12 s (84 irreducible k-points) to 17 s (511 irreducible k-points) on 4 vCPUs (AMD EPYC), summing to 45 s.", "Together these used 4.9 vCPU-minutes."]}}